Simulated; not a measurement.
{"formula": "FrZnBP2O8", "space_group": "P-1", "property": "relaxed structure and formation energy", "method": {"name": "r²SCAN", "program": "dft", "known_error": "On oxides and halides in our tests, it missed measured formation enthalpies by 0.07 eV per atom and volumes by 1% on average."}, "notes": ["A learned potential took the relaxation's first steps, and DFT finished it. No distortion of lower symmetry was looked for, except any that an order of spins or orbitals brings, so the crystal may be unstable against one.", "The values with spin–orbit coupling rest on a further run, with no atom moved. All the others leave it out.", "The hull is built from a list of measured and predicted phases of these elements, in the same method. Most of those were relaxed by a learned potential and then loosely by DFT, which in a few left the potential's cell as it was.", "A label such as P1 counts that element's sites, in the structure's order.", "Our list of phases has no other structure of this formula, so none was compared.", "Nearly all the compounds of Fr from which the hull is built are copies of like elements' compounds, so a missing competing phase is likelier than usual.", "Francium has no stable isotope, so this crystal is radioactive.", "The gap in r²SCAN is typically 20 to 30% too narrow, by our tests."], "values": {"formation_energy_eV_per_atom": -2.41, "energy_above_hull_meV_per_atom": 0, "band_gap_eV": 5.59, "gap_is_direct": false, "least_direct_gap_eV": 5.66, "density_g_per_cm3": 4.23, "volume_Å3_per_atom": 14.76, "magnetic_order": "none", "formation_energy_with_spin_orbit_eV_per_atom": -2.41, "band_gap_with_spin_orbit_eV": 5.58, "least_direct_gap_with_spin_orbit_eV": 5.66, "dimensions_of_bonding": 3, "is_polar": false, "nearest_neighbours_Å": {"B–O": 1.46, "P–O": 1.51, "Zn–O": 1.92, "Fr–O": 3.22}, "neighbours": {"Fr": "15 O at 3.22 to 4.07 Å and 1 Zn at 3.69 Å [2 more O at 4.39 to 4.47 Å]", "Zn": "4 O at 1.92 to 1.95 Å [ZnO₄ tetrahedron, angles 101 to 121°]", "B": "4 O (3 at 1.46 and 1 at 1.48 Å)", "P1 and P2": "4 O at 1.51 to 1.57 Å", "O1 and O6": "1 B at 1.46 to 1.48 Å, 1 P at 1.56 to 1.57 Å (B–O–P 129°) and 1 Fr at 3.65 to 3.70 Å", "O2": "1 P at 1.52 Å, 1 Zn at 1.92 Å (P–O–Zn 126°) and 2 Fr at 3.22 and 3.67 Å", "O3": "1 B at 1.46 Å, 1 P at 1.55 Å (B–O–P 137°) and 1 Fr at 3.29 Å", "O4 and O7": "1 P at 1.51 to 1.52 Å, 1 Zn at 1.93 to 1.94 Å (P–O–Zn 129 to 132°) and 2 Fr at 3.22 to 3.57 Å", "O5": "1 B at 1.46 Å, 1 P at 1.56 Å (B–O–P 136°) and 2 Fr at 3.28 and 3.93 Å", "O8": "1 P at 1.51 Å, 1 Zn at 1.95 Å (P–O–Zn 127°) and 1 Fr at 3.50 Å"}, "shortest_distances_of_other_pairs_Å": {"Fr–P": 3.79, "Fr–B": 3.9}, "lowest_mixture_of_other_formulas": [{"formula": "FrZnPO4", "space_group": "P2_1/c", "share_of_atoms": 0.538, "formation_energy_eV_per_atom": -2.289, "structure_is_by_analogy": true}, {"formula": "BPO4", "space_group": "I-4", "share_of_atoms": 0.462, "formation_energy_eV_per_atom": -2.48, "structure_is_from": "the Materials Project"}], "energy_above_that_mixture_meV_per_atom": -33}, "structure": {"cell": {"a": 7.549, "b": 8.022, "c": 8.106, "alpha": 117.77, "beta": 103.14, "gamma": 104.85}, "sites": [["Fr", "2i", 0.2391, 0.355, 0.0961], ["Zn", "2i", 0.295, 0.7081, 0.7559], ["B", "2i", 0.2037, 0.9383, 0.4349], ["P", "2i", 0.06, 0.2311, 0.4434], ["P", "2i", 0.4599, 0.9078, 0.2306], ["O", "2i", 0.0455, 0.7641, 0.4105], ["O", "2i", 0.0805, 0.795, 0.7435], ["O", "2i", 0.1061, 0.0372, 0.356], ["O", "2i", 0.2516, 0.4281, 0.5626], ["O", "2i", 0.2981, 0.838, 0.3031], ["O", "2i", 0.3441, 0.0893, 0.6479], ["O", "2i", 0.3952, 0.7316, 0.0117], ["O", "2i", 0.4907, 0.1172, 0.2649]], "relaxed_in": "r²SCAN", "before_relaxation": {"source": "a guess, made by putting other elements into another crystal's structure, with its cell estimated from like compounds, by learned potentials and a fit to DFT's volumes", "space_group": "P-1", "cell": {"a": 7.572, "b": 7.97, "c": 8.083, "alpha": 117.63, "beta": 103.02, "gamma": 104.67}, "sites": [["Fr", "2i", 0.2325, 0.3389, 0.0822], ["Zn", "2i", 0.298, 0.7082, 0.7563], ["B", "2i", 0.2035, 0.9354, 0.4342], ["P", "2i", 0.0575, 0.229, 0.4352], ["P", "2i", 0.4579, 0.9002, 0.2262], ["O", "2i", 0.0456, 0.7631, 0.4144], ["O", "2i", 0.0864, 0.8031, 0.7549], ["O", "2i", 0.107, 0.0347, 0.352], ["O", "2i", 0.2462, 0.4286, 0.5484], ["O", "2i", 0.2963, 0.8303, 0.3007], ["O", "2i", 0.3439, 0.0898, 0.6471], ["O", "2i", 0.3962, 0.7193, 0.0084], ["O", "2i", 0.483, 0.1074, 0.2521]]}}, "notes_on_the_results": {"notes": ["Through its 4 O, Zn shares corners with 4 P. Through its 4 O, B shares corners with 4 P. Through its 4 O, each P shares corners with 2 Zn and 2 B. That count leaves out Fr.", "The formation energy is relative to bcc Fr (a calculated form, as the solid has never been made), hcp Zn, α-rhombohedral B, black P (measured enthalpies usually start from red P or else from white P, which lies higher) and O₂ molecules.", "The relaxed crystal is itself among the listed phases, one built by analogy with a form of CsZnBP₂O₈.", "No moments survive from a start with parallel spins.", "The band gap is indirect, from a point near k = (0.06, 0.13, −0.53) to Γ. The least direct gap lies at Γ. Here k is in the reciprocal axes of the conventional cell."]}, "run_times": {"relaxation_and_ground_state": ["The learned potential PET-MAD, first guess at the structure, which DFT may not use (26 atoms): 18 s on 4 vCPUs (AMD EPYC).", "r²SCAN single point, 2 runs (26 atoms): 14 s (5×5×5 k-mesh) and 28 s (3×3×3 k-mesh, spin-polarised) on 16 vCPUs.", "r²SCAN single point (26 atoms, 3×3×3 k-mesh): 25 s on 4 vCPUs (Intel Xeon).", "r²SCAN relaxation (26 atoms, 3×3×3 k-mesh, 10 steps): 53 s on 16 vCPUs (AMD EPYC).", "r²SCAN single point with band energies, 2 runs (26 atoms, 3×3×3 k-mesh): 16 s (bands at 45 k-points) and 39 s (bands at 124 k-points) on 16 vCPUs.", "r²SCAN+SOC single point with band energies (26 atoms, 3×3×3 k-mesh, bands at 14 k-points): 2.1 min on 16 vCPUs (Intel Xeon).", "Together these used 77 vCPU-minutes."]}}